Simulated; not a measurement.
{"formula": "MgAl2Si2", "space_group": "P-3m1", "property": "phonon-limited electrical resistivity", "method": {"name": "Harmonic phonons and their coupling to the electrons by linear response in r²SCAN, without spin–orbit coupling, and then the Boltzmann equation, whose result our own script scales to the converged plasma energy", "program": "dft", "known_error": "In our tests it gave 0.35 to 1.6 times the measured resistivities of 37 compounds, and typically 0.85 times."}, "notes": ["The mesh of phonons stands for a supercell 12 Å wide. The electrons' smearing of 0.4 eV, with which the phonons were calculated, can hide a weak charge-density wave. For the sums over the Fermi surface, the phonons and their coupling were interpolated onto a much denser mesh.", "The resistivity that is given without an axis is the inverse of the conductivity's mean over directions, the mean free path is a mean too, and the plasma energy a root mean square.", "In our tests on 20 superconductors, λ in r²SCAN was typically 1.5 times the value inferred from experiment."], "caution": "Some of these results are doubtful; see the notes after them.", "values": {"resistivity_300K_microohm_cm": 72, "resistivity_by_axis_300K_microohm_cm": {"a": 79, "c": 62}, "resistivity_rise_300K_percent_per_K": 0.39, "resistivity_77K_microohm_cm": 9.8, "resistivity_of_8nm_wire_along_best_of_three_axes_300K_microohm_cm": 120, "current_weighted_mean_free_path_300K_nm": 11, "drude_lifetime_300K_fs": 20, "electronic_thermal_conductivity_by_wiedemann_franz_300K_W_per_m_K": 10, "plasma_energy_eV": 1.9, "plasma_energy_by_axis_eV": {"a": 1.8, "c": 2.0}, "root_mean_square_fermi_speed_1e6_m_per_s": 0.44, "states_of_both_spins_at_fermi_level_per_eV_per_atom": 0.13, "electron_phonon_coupling_lambda": 0.26, "transport_electron_phonon_coupling": 0.24, "phonon_energy_below_which_half_of_the_transport_coupling_lies_meV": 19, "phonon_energy_below_which_half_of_the_resistivity_at_77K_lies_meV": 13}, "structure": {"cell": {"a": 4.065, "c": 6.668}, "sites": [["Mg", "1a", 0, 0, 0], ["Al", "2d", "1/3", "2/3", 0.3661], ["Si", "2d", "1/3", "2/3", 0.7543]], "relaxed_in": "r²SCAN", "starting_structure": "a calculated one from the Materials Project"}, "ground_state": {"method": "r²SCAN", "program": "dft", "energy_above_hull_meV_per_atom": 38, "magnetic_order": "none"}, "notes_on_the_results": {"notes": ["The ground state is a semimetal, whose bands overlap by under 0.5 eV, so the values depend strongly on where the functional puts the bands' edges. Two such crystals that we compared with measurements got only about a third of their measured resistivities.", "In μΩ cm, the resistivity is 1207 times the transport coupling, λ_tr, over the square of the plasma energy in eV, times 0.92 for how fully 300 K excites the phonons, and times 0.91 for the rest: the current favours the states that scatter least, and the bands change within kT of the Fermi level. The rise with temperature and the value at 77 K are by Ziman's formula, which at 77 K lay 10 to 80% above the full Boltzmann equation in our tests.", "The wire is a square one along c, the best of three directions at right angles, whose walls scatter every electron diffusely. Wires in other directions may differ: in our two tests on cubic metals, they gave up to 7% more in NiAl, and about twice as much in ReO₃.", "The mean free path isn't scaled to the converged plasma energy, and its convergence with the mesh for the Fermi surface wasn't checked. With an eighth of the points on the mesh for the Fermi surface, the resistivity comes out 2% lower, and the wire's differs by 1%. The full mesh's density of states is within 3% of the converged one. The phonons' own mesh wasn't refined. At q = (0.5, 0, 0) and q = (0.5, 0, 0.5) in the reciprocal axes of the cell that is given, where a distortion would double the primitive cell, the phonons are merely interpolated, so an instability there could be missed."]}, "run_times": {"this_property": ["r²SCAN single point, 2 runs (5 atoms): 5 s (144 k-points) and 8 s (1,125 k-points) on 4 vCPUs (AMD EPYC).", "r²SCAN relaxation (5 atoms, 450 k-points, 2 steps): 7 s on 4 vCPUs (AMD EPYC).", "r²SCAN DFPT electron–phonon coupling with its ground state, Boltzmann resistivity and Eliashberg equations (5 atoms, 486 k-points, 18-point q-mesh, 9,216-point fine k- and q-mesh): 9.6 min on 16 vCPUs (AMD EPYC).", "Together these used 2.6 vCPU-hours."]}}